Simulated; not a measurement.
{"subject": "A step of wet etching: the Si–Sn bond of SiH₃–SnH₃, attacked in water by HO₂⁻, as an oxidant, with 3 further water molecules", "context": "The cluster is a free molecule that stands for one site of SiGeSn, with no lattice to hold it. The etchant is met in the SC-1 clean. Clusters and etchants are crossed systematically, so this needn't be a workable etch, and one step's rate isn't a film's etch rate.", "cluster_smiles": "[SiH3:1][SnH3:2]", "etchant_smiles": "[O-:3][OH:4]", "numbered_atoms": "1 is the centre, 2 leaves it, and 3 or an atom like it attacks, and parts from 4. Protons on N, O, S and halogens are free to move, so the names are of the starting forms.", "total_charge": -1, "method": {"search": "A learned potential (OrbMol-v2), with a correction for the solvent that we fitted to DFT, searched at random for the complexes, intermediates and saddles, with protons passing directly or by way of the other molecules. It kept only paths on which the named etchant breaks the named bond, though a water may bind the centre too, and which leave the cluster's other bonds whole. So an attack by another of the molecules, on another bond or on a capping group may be faster. Most of that search ran on a quicker network that we taught to copy the potential, which then refined the lowest. All structures are closed shells, so no path by way of radicals, or of the solid's own electrons and holes, was searched.", "structures_and_vibrations": "B3LYP-D4 in PySCF, in a C-PCM continuum of water with SMD's radii (but at least 2 Å for metals), then converged the lowest candidates, followed each saddle downhill to both its ends by relaxations in short steps, and gave the vibrations, by differences of its forces. Its basis is def2-SVP on H to F, and def2-TZVP on heavier atoms without the main groups' f functions, with diffuse functions on N, chalcogens and halogens. Every structure, vibration and energy here is from DFT or beyond. ", "energies": "Final energies are single points by PySCF, in the def2-TZVPD basis with density fitting, in SMD's continuum of water at 25 °C, with SMD18's radii for Br and I and at least 2 Å for each metal. Elements past Kr have def2's scalar-relativistic core potentials, and there is no other relativity, no spin–orbit coupling and no counterpoise correction. The second continuum is C-PCM, with 1.2 times the van der Waals radii (1.32 Å for H, and at least 2.4 Å for metals) and no surface tensions. The values in a vacuum are on the same structures. There most ions with two or more negative charges don't bind their last electrons, which only the basis holds in. CCSD(T) is a composite estimate of its basis limit in a vacuum, with ωB97M-V's solvation energy added: Hartree–Fock in quadruple zeta, MP2's correlation extrapolated from triple and quadruple zeta (both by PySCF), and Psi4's DLPNO-CCSD(T) less its local MP2 in triple zeta, with its normal cut-offs, but for a tight one on pairs and looser ones on triples. The bases are jun-cc-pV(n+d)Z for H, B to F and Al to Cl, cc-pwCVnZ for the d block, and aug-cc-pwCVnZ less its highest diffuse shell for the heavier p block, with core potentials from Cu on. The d block's outer cores and the heavier p block's d shells are correlated, and other cores are frozen. On 14 small reactions of ours, the local approximation was 0.014 eV (0.6% of their mean size) from canonical CCSD(T) on average, and at most 0.04 eV (3%), and bound every complex a little too weakly.", "charges_and_bond_orders": "Charges, Wiberg's bond orders (both in intrinsic atomic orbitals) and frontier levels are ωB97M-V's in SMD. Atoms are numbered by their lines in that point's own structure, and angles are in degrees.", "free_energies": "A free energy adds to each method's energy the zero-point and thermal terms of a rigid rotor and harmonic oscillator, with Grimme's free-rotor entropy for soft modes, at 1 mol/L. Each state is the lowest arrangement that was found for it, with no symmetry number or entropy of conformers, so values are for one bond. Changes of conformer and of hydrogen bonds, the moves of protons away from an intermediate's centre or within the reactants' and products' complexes, and a metal's uptake of water are all taken to be fast.", "barriers_and_rates": "The barrier is the largest rise in free energy along the path, from the separate reactants, their complex, or any intermediate that is reached before that rise's top. B3LYP-D4, with estimated thermal terms, judges which minima off the path are so reached. But where such a minimum seemed deep enough to raise the barrier, and its way in lay within about 30 kJ/mol of that top, ωB97M-V at 25 °C settles it for all methods. Every method's barrier is along the path that is lowest by ωB97M-V, which needn't be its own lowest. Rates are Eyring's, with no tunnelling or recrossing. The continuum is that of pure water at 25 °C at every temperature, which is a rough stand-in for a hot or concentrated bath, and its own entropy is counted in the energy. Bringing molecules together costs a gas's entropy here, so a barrier from the separate reactants probably grows too fast with temperature, by roughly 15 kJ/mol in 100 K, and these rates give no reliable activation energy."}, "known_errors": "These calculations missed their check against measurements, in every method. On 31 measured rates of molecules in water, ωB97M-V's barriers are 13 kJ/mol (17%) off on average, which is over a hundredfold in rate. It orders 49 of 53 clearly different pairs of molecules' rates rightly, but its differences are about as far off as the measured ones are large. Against 19 etch rates of Si, Ge and their compounds, each taken as one site's barrier, it's 27 kJ/mol (30%) off, and orders only 16 of 21 clear pairs rightly, so it doesn't predict selectivities. Its 22 activation energies are 30 kJ/mol (51%) too low on average. No molecule tested an oxidation, fluoride's attack on Si, or any bond of Si or Ge but Si–O, and nothing tested HfO₂, ZrO₂, a low-k film or any III–V compound but AlN. In our oxidations by peroxides, ωB97M-V is on average 14 kJ/mol (about 12% of the barrier) above CCSD(T) at 100 highest saddles whose O–O is over 1.7 Å, by up to 49, but on average level with it at 292 shorter ones. So a barrier with a long O–O is probably too high, and its choice between two mechanisms with unlike O–O lengths is unreliable. The products' complex is the lowest oxidised form that was found, which may lie further steps beyond the last saddle. In our own tests, three new searches in place of the one, with an earlier and less thorough way of following them up, moved 102 barriers by 4 kJ/mol (6%) on average, 13 of them by over 10, and by at most 26. Converging and vibrating the structures again in a triple-zeta basis on every atom moved 21 smaller cases' barriers by 1.2 kJ/mol (1.4%) on average, and by at most 4. The forces leave out the grid's response. Adding it, on a finer grid, moved 34 structures' free energies by 0.3 kJ/mol on average (0.4% of a typical barrier), and by at most 3.", "separate_reactants": {"about": "The zero of every level is the cluster alone at 1 mol/L, and the etchant together with its waters at 1 mol/L, each in the continuum. The etchant's waters are arranged as in a further search, for forms with fewer hydrogen bonds, whose softer vibrations lower the free energy. ", "cluster": {"centre": "Si1", "centre's_charge": 0.31, "centre's_neighbours": [{"atoms": "Si1–Sn2", "group": "SnH₃, which leaves", "length_ang": 2.578, "bond_order": 0.99, "charge": 0.55}, {"atoms": "Si1–H3", "group": "H", "length_ang": 1.486, "bond_order": 0.97, "charge": -0.13, "angle_from_the_leaving_atom": 110}, {"atoms": "Si1–H4", "group": "H", "length_ang": 1.486, "bond_order": 0.97, "charge": -0.13, "angle_from_the_leaving_atom": 110}, {"atoms": "Si1–H5", "group": "H", "length_ang": 1.486, "bond_order": 0.97, "charge": -0.13, "angle_from_the_leaving_atom": 110}], "highest_filled_eV": -9.664, "lowest_empty_eV": 0.976}, "etchant_with_its_waters": {"molecules": "HO₂⁻ + 3 H₂O", "highest_filled_eV": -8.871, "imaginary_modes_counted_as_real_per_cm": ["54i"]}}, "mechanism": "oxidation in several steps", "lowest_path_found": [{"point": "the reactants' complex", "molecules": "SiSnH₆ + HO₂⁻ + 3 H₂O", "free_energy_at_25_C_kJ_per_mol": {"ωB97M-V": 30.2, "PBE0-D3(BJ)": 29.1, "r²SCAN-D4": 30.2, "LC-ωPBE-D3(BJ)": 30.7, "CCSD(T)": 30.8, "ωB97M-V in C-PCM": 40.3}, "energy_without_thermal_terms_by_ωB97M-V_kJ_per_mol": -21.0, "centre": "Si1", "centre's_charge": 0.31, "centre's_neighbours": [{"atoms": "Si1–Sn2", "group": "SnH₃, which leaves", "length_ang": 2.576, "bond_order": 0.99, "charge": 0.54}, {"atoms": "Si1–H8", "group": "H", "length_ang": 1.487, "bond_order": 0.96, "charge": -0.13, "angle_from_the_leaving_atom": 110}, {"atoms": "Si1–H9", "group": "H", "length_ang": 1.485, "bond_order": 0.96, "charge": -0.13, "angle_from_the_leaving_atom": 111}, {"atoms": "Si1–H10", "group": "H", "length_ang": 1.485, "bond_order": 0.96, "charge": -0.14, "angle_from_the_leaving_atom": 111}]}, {"point": "saddle 1", "what": "Between the two ends of its descents, Si1–O3 forms.", "unstable_mode_per_cm": "78i", "that_mode_mostly_changes": ["Si1–O3"], "free_energy_at_25_C_kJ_per_mol": {"ωB97M-V": 44.1, "PBE0-D3(BJ)": 45.7, "r²SCAN-D4": 42.7, "LC-ωPBE-D3(BJ)": 50.4, "CCSD(T)": 49.2, "ωB97M-V in C-PCM": 39.4}, "energy_without_thermal_terms_by_ωB97M-V_kJ_per_mol": -24.4, "centre": "Si1", "centre's_charge": 0.38, "centre's_neighbours": [{"atoms": "Si1–Sn2", "group": "SnH₃, which leaves", "length_ang": 2.567, "bond_order": 0.98, "charge": 0.5}, {"atoms": "Si1–O3", "group": "O(O)", "length_ang": 2.37, "bond_order": 0.15, "charge": -0.54, "hydrogen_bonds_accepted": 2, "angle_from_the_leaving_atom": 80}, {"atoms": "Si1–H8", "group": "H", "length_ang": 1.484, "bond_order": 0.94, "charge": -0.15, "angle_from_the_leaving_atom": 116}, {"atoms": "Si1–H9", "group": "H", "length_ang": 1.517, "bond_order": 0.87, "charge": -0.21, "angle_from_the_leaving_atom": 102}, {"atoms": "Si1–H10", "group": "H", "length_ang": 1.485, "bond_order": 0.94, "charge": -0.15, "angle_from_the_leaving_atom": 115}]}, {"point": "intermediate 1", "what": "an adduct", "molecules": "SiSnH₇O₂⁻ + 3 H₂O", "free_energy_at_25_C_kJ_per_mol": {"ωB97M-V": 31.6, "PBE0-D3(BJ)": 34.3, "r²SCAN-D4": 26.6, "LC-ωPBE-D3(BJ)": 42.6, "CCSD(T)": 34.6, "ωB97M-V in C-PCM": 22.3}, "energy_without_thermal_terms_by_ωB97M-V_kJ_per_mol": -35.9, "centre": "Si1", "centre's_charge": 0.49, "centre's_neighbours": [{"atoms": "Si1–Sn2", "group": "SnH₃, which leaves", "length_ang": 2.618, "bond_order": 0.89, "charge": 0.4}, {"atoms": "Si1–O3", "group": "O(O)", "length_ang": 1.934, "bond_order": 0.34, "charge": -0.53, "hydrogen_bonds_accepted": 2, "angle_from_the_leaving_atom": 82}, {"atoms": "Si1–H8", "group": "H", "length_ang": 1.498, "bond_order": 0.91, "charge": -0.18, "angle_from_the_leaving_atom": 122}, {"atoms": "Si1–H9", "group": "H", "length_ang": 1.55, "bond_order": 0.79, "charge": -0.27, "angle_from_the_leaving_atom": 90}, {"atoms": "Si1–H10", "group": "H", "length_ang": 1.495, "bond_order": 0.92, "charge": -0.18, "angle_from_the_leaving_atom": 121}]}, {"point": "held point 1", "what": "No clearly lower saddle was found for this part, in which Si1–Sn2 breaks. So B3LYP-D4 held that bond at a series of lengths, and relaxed each structure from its neighbour, starting from an arrangement that the learned potential had searched for. All of that scan lies under a minimum with the bond whole, in another arrangement, so this is that minimum, with the bond held. Any barrier between the two arrangements isn't counted.", "scan's_lengths_ang": [2.65, 2.74, 2.89, 3.05, 3.2], "scan's_B3LYP-D4_energies_above_a_minimum_with_the_bond_whole_kJ_per_mol": [-7.7, -13.4, -18.4, -21.8, -24.2], "free_energy_at_25_C_kJ_per_mol": {"ωB97M-V": 30.6, "PBE0-D3(BJ)": 33.3, "r²SCAN-D4": 25.5, "LC-ωPBE-D3(BJ)": 41.6, "CCSD(T)": 33.6, "ωB97M-V in C-PCM": 21.3}, "energy_without_thermal_terms_by_ωB97M-V_kJ_per_mol": -35.9, "note": "By ωB97M-V, with the thermal terms, it lies under a neighbouring minimum, and so is no barrier from that side.", "centre": "Si1", "centre's_charge": 0.49, "centre's_neighbours": [{"atoms": "Si1–Sn2", "group": "SnH₃, which leaves", "length_ang": 2.618, "bond_order": 0.89, "charge": 0.4}, {"atoms": "Si1–O3", "group": "O(O)", "length_ang": 1.934, "bond_order": 0.34, "charge": -0.53, "hydrogen_bonds_accepted": 2, "angle_from_the_leaving_atom": 82}, {"atoms": "Si1–H8", "group": "H", "length_ang": 1.498, "bond_order": 0.91, "charge": -0.18, "angle_from_the_leaving_atom": 122}, {"atoms": "Si1–H9", "group": "H", "length_ang": 1.55, "bond_order": 0.79, "charge": -0.27, "angle_from_the_leaving_atom": 90}, {"atoms": "Si1–H10", "group": "H", "length_ang": 1.495, "bond_order": 0.92, "charge": -0.18, "angle_from_the_leaving_atom": 121}]}, {"point": "intermediate 2", "what": "an intermediate with the bond broken and a new group on the centre", "molecules": "SiH₄O₂ + SnH₃⁻ + 3 H₂O", "free_energy_at_25_C_kJ_per_mol": {"ωB97M-V": 4.7, "PBE0-D3(BJ)": 10.6, "r²SCAN-D4": 3.2, "LC-ωPBE-D3(BJ)": 31.1, "CCSD(T)": 8.7, "ωB97M-V in C-PCM": -12.3}, "energy_without_thermal_terms_by_ωB97M-V_kJ_per_mol": -63.6, "centre": "Si1", "centre's_charge": 1.01, "centre's_neighbours": [{"atoms": "Si1–Sn2", "group": "SnH₃, which leaves", "length_ang": 4.315, "bond_order": 0, "charge": -0.21}, {"atoms": "Si1–O3", "group": "O(O)", "length_ang": 1.693, "bond_order": 0.68, "charge": -0.54, "hydrogen_bonds_accepted": 1, "angle_from_the_leaving_atom": 72}, {"atoms": "Si1–H8", "group": "H", "length_ang": 1.478, "bond_order": 0.93, "charge": -0.15, "angle_from_the_leaving_atom": 78}, {"atoms": "Si1–H9", "group": "H", "length_ang": 1.48, "bond_order": 0.92, "charge": -0.16, "angle_from_the_leaving_atom": 169}, {"atoms": "Si1–H10", "group": "H", "length_ang": 1.477, "bond_order": 0.92, "charge": -0.17, "angle_from_the_leaving_atom": 59}]}, {"point": "saddle 2", "what": "Between the two ends of its descents, Sn2–O4 forms and O3–O4 breaks.", "unstable_mode_per_cm": "452i", "that_mode_mostly_changes": ["O3–O4", "Sn2–O4"], "free_energy_at_25_C_kJ_per_mol": {"ωB97M-V": 40.4, "PBE0-D3(BJ)": 43.1, "r²SCAN-D4": 12.4, "LC-ωPBE-D3(BJ)": 80.1, "CCSD(T)": 34.6, "ωB97M-V in C-PCM": 26.3}, "energy_without_thermal_terms_by_ωB97M-V_kJ_per_mol": -16.0, "centre": "Si1", "centre's_charge": 1.02, "centre's_neighbours": [{"atoms": "Si1–Sn2", "group": "SnH₃, which leaves", "length_ang": 5.201, "bond_order": 0, "charge": -0.19}, {"atoms": "Si1–O3", "group": "O(O)", "length_ang": 1.677, "bond_order": 0.7, "charge": -0.6, "hydrogen_bonds_accepted": 1, "angle_from_the_leaving_atom": 57}, {"atoms": "Si1–H8", "group": "H", "length_ang": 1.481, "bond_order": 0.92, "charge": -0.18, "angle_from_the_leaving_atom": 84}, {"atoms": "Si1–H9", "group": "H", "length_ang": 1.483, "bond_order": 0.92, "charge": -0.16, "angle_from_the_leaving_atom": 160}, {"atoms": "Si1–H10", "group": "H", "length_ang": 1.481, "bond_order": 0.92, "charge": -0.17, "angle_from_the_leaving_atom": 75}], "other_changing_bonds": [{"atoms": "Sn2–O4", "length_ang": 2.916, "bond_order": 0.12}, {"atoms": "O3–O4", "length_ang": 1.591, "bond_order": 0.88}]}, {"point": "the products' complex", "molecules": "SiH₃O⁻ + SnH₄O + 3 H₂O", "free_energy_at_25_C_kJ_per_mol": {"ωB97M-V": -395.1, "PBE0-D3(BJ)": -378.6, "r²SCAN-D4": -393.4, "LC-ωPBE-D3(BJ)": -388.4, "CCSD(T)": -407.4, "ωB97M-V in C-PCM": -391.5}, "energy_without_thermal_terms_by_ωB97M-V_kJ_per_mol": -463.4, "centre": "Si1", "centre's_charge": 1.01, "centre's_neighbours": [{"atoms": "Si1–Sn2", "group": "SnH₃(O), which leaves", "length_ang": 4.777, "bond_order": 0, "charge": 1.04}, {"atoms": "Si1–O3", "group": "O", "length_ang": 1.61, "bond_order": 0.91, "charge": -1.04, "hydrogen_bonds_accepted": 3}, {"atoms": "Si1–H8", "group": "H", "length_ang": 1.497, "bond_order": 0.88, "charge": -0.22}, {"atoms": "Si1–H9", "group": "H", "length_ang": 1.497, "bond_order": 0.88, "charge": -0.21}, {"atoms": "Si1–H10", "group": "H", "length_ang": 1.497, "bond_order": 0.88, "charge": -0.22}]}], "barrier": {"at_25_C_kJ_per_mol": {"ωB97M-V": 44.1, "PBE0-D3(BJ)": 45.7, "r²SCAN-D4": 42.7, "LC-ωPBE-D3(BJ)": 80.1, "CCSD(T)": 49.2, "ωB97M-V in C-PCM": 40.3}, "range_over_the_methods_kJ_per_mol": 39.8, "that_range_as_percent_of_ωB97M-V's_barrier": 90, "by_ωB97M-V_it_runs": "from the separate reactants to saddle 1", "its_parts_by_ωB97M-V_kJ_per_mol": {"energy_in_a_vacuum": -79.5, "the_continuum": 55.1, "zero_point_energy": 12.5, "thermal_enthalpy": -4.2, "minus_T_times_entropy": 60.2}, "the_same_rise_by_the_structures'_B3LYP-D4_kJ_per_mol": 54.1}, "rates": [{"celsius": 25, "barrier_by_ωB97M-V_kJ_per_mol": 44.1, "log10_of_the_rate_per_second_with_1_mol_per_L_of_etchant": {"ωB97M-V": 5.1, "PBE0-D3(BJ)": 4.8, "r²SCAN-D4": 5.3, "LC-ωPBE-D3(BJ)": -1.2, "CCSD(T)": 4.2, "ωB97M-V in C-PCM": 5.7}, "log10_of_the_dilute_rate_constant_from_the_separate_reactants_by_ωB97M-V_L_per_mol_s": 5.1}, {"celsius": 80, "barrier_by_ωB97M-V_kJ_per_mol": 54.8, "log10_of_the_rate_per_second_with_1_mol_per_L_of_etchant": {"ωB97M-V": 4.8, "PBE0-D3(BJ)": 4.5, "r²SCAN-D4": 5.0, "LC-ωPBE-D3(BJ)": -0.4, "CCSD(T)": 4.0, "ωB97M-V in C-PCM": 5.5}}], "net_reaction": {"about": "That bond's reaction with the neutral reagent, between separate molecules in the continuum with no explicit water, each at 1 mol/L but for water, which is pure. The path's own products may differ from these, as by taking up water. Against eight measured equilibria, ωB97M-V's net reactions are 28 kJ/mol (109%) too favourable for the four in which HF replaces a borate's OH, and 6 (47%) off on average for the rest.", "smiles": "OO + [SiH3][SnH3] >> O + [SiH3][O][SnH3]", "free_energy_at_25_C_kJ_per_mol": {"ωB97M-V": -420.9, "PBE0-D3(BJ)": -398.8, "r²SCAN-D4": -412.9, "LC-ωPBE-D3(BJ)": -415.6, "CCSD(T)": -433.1, "ωB97M-V in C-PCM": -414.0}, "energy_without_thermal_terms_by_ωB97M-V_kJ_per_mol": -434.2}, "other_saddles_or_held_points": {"about": "These are the structures' own B3LYP-D4 energies, with no thermal terms, above the reactants' complex. None is on the paths above.", "list": [{"between": ["the products' complex", "an intermediate with the bond broken and a new group on the centre"], "is_a_saddle": true, "energy_kJ_per_mol": -4.1, "changing_bonds_ang": ["Sn–O 2.77", "O–O 1.64"]}, {"between": ["the products' complex", "intermediate 2"], "is_a_saddle": true, "energy_kJ_per_mol": 1.1, "changing_bonds_ang": ["Sn–O 2.88", "O–O 1.63"]}, {"between": ["the products' complex", "intermediate 1"], "is_a_saddle": true, "energy_kJ_per_mol": 14.3, "changing_bonds_ang": ["Si–Sn 2.72", "Si–O 1.79", "Sn–O 2.75", "O–O 1.61"]}, {"between": ["the reactants' complex", "an adduct"], "is_a_saddle": true, "energy_kJ_per_mol": 22.4, "changing_bonds_ang": ["Si–O 2.35"]}, {"between": ["an intermediate with the bond broken and a new group on the centre", "an adduct"], "is_a_saddle": true, "energy_kJ_per_mol": 28.7, "changing_bonds_ang": ["Si–Sn 2.77", "Si–O 1.79"]}, {"between": ["the reactants' complex", "an intermediate with the bond broken and a new group on the centre"], "is_a_saddle": true, "energy_kJ_per_mol": 34.8, "changing_bonds_ang": ["Si–Sn 2.72", "Si–O 2.05", "O–H 1.37", "O–H 1.09"]}]}, "starts_in_the_search": 8746, "series": ["MH₃–M′H₃, in which what changes is the elements M and M′", "SiH₃–SnH₃ with each etchant"], "structures_ang": {"the separate cluster": ["Si -0.126 -1.094 -0.735", "Sn 0.119 1.036 0.696", "H -1.520 -1.230 -1.232", "H 0.788 -1.042 -1.906", "H 0.206 -2.301 0.067", "H -0.261 2.438 -0.220", "H 1.726 1.204 1.277", "H -0.932 0.989 2.053"], "the reactants' complex": ["Si -2.040 -1.334 1.147", "Sn -0.038 -2.683 0.250", "O 0.489 1.514 -0.332", "O -0.609 2.464 -0.159", "O -0.123 0.238 -2.550", "O 1.027 0.720 2.118", "O 2.512 3.030 -1.054", "H -3.308 -2.049 0.842", "H -1.940 -1.164 2.619", "H -2.105 0.008 0.516", "H -0.129 -4.319 0.768", "H -0.016 -2.685 -1.468", "H 1.460 -2.045 0.793", "H -1.350 1.891 0.105", "H -0.157 -0.703 -2.321", "H 0.115 0.702 -1.686", "H 0.828 1.009 1.172", "H 1.251 -0.219 2.038", "H 2.410 3.171 -2.006", "H 1.724 2.456 -0.793"], "saddle 1": ["Si 0.619 1.894 -0.509", "Sn -0.493 0.814 -2.556", "O 0.770 -0.391 0.101", "O 1.842 -1.147 -0.531", "O -1.459 -1.762 0.085", "O -1.539 -1.283 2.859", "O 1.153 -0.455 2.690", "H 2.092 1.748 -0.418", "H 0.484 3.375 -0.807", "H -0.149 1.787 0.758", "H -2.131 0.379 -2.243", "H -0.520 1.796 -3.976", "H 0.298 -0.652 -3.015", "H 1.549 -1.207 -1.459", "H -0.587 -1.248 0.041", "H -2.060 -1.268 -0.494", "H -1.644 -1.467 1.899", "H -0.611 -0.962 2.920", "H 1.066 -0.410 1.683", "H 1.322 0.457 2.969"], "intermediate 1": ["Si 0.718 -0.461 -2.059", "Sn 2.169 -0.785 0.096", "O -0.595 0.148 -0.776", "O -1.848 0.565 -1.411", "O -1.534 0.669 2.890", "O -0.170 2.206 0.938", "O -1.554 -1.538 1.120", "H 0.596 0.865 -2.744", "H 1.906 -0.955 -2.923", "H -0.237 -1.517 -2.515", "H 3.569 0.236 0.038", "H 1.535 -0.555 1.688", "H 2.837 -2.385 0.120", "H -1.622 1.443 -1.769", "H -1.053 1.284 2.293", "H -1.599 -0.152 2.354", "H -0.254 1.462 0.286", "H 0.774 2.233 1.157", "H -2.444 -1.789 0.829", "H -1.195 -0.972 0.386"], "held point 1": ["Si 0.718 -0.461 -2.059", "Sn 2.169 -0.785 0.096", "O -0.595 0.148 -0.776", "O -1.848 0.565 -1.411", "O -1.534 0.669 2.890", "O -0.170 2.206 0.938", "O -1.554 -1.538 1.120", "H 0.596 0.865 -2.744", "H 1.906 -0.955 -2.923", "H -0.237 -1.517 -2.515", "H 3.569 0.236 0.038", "H 1.535 -0.555 1.688", "H 2.837 -2.385 0.120", "H -1.622 1.443 -1.769", "H -1.053 1.284 2.293", "H -1.599 -0.152 2.354", "H -0.254 1.462 0.286", "H 0.774 2.233 1.157", "H -2.444 -1.789 0.829", "H -1.195 -0.972 0.386"], "intermediate 2": ["Si -1.678 1.659 1.582", "Sn -1.430 -0.763 -1.980", "O -0.079 1.126 1.425", "O 0.142 0.110 2.443", "O 0.368 -2.030 0.933", "O 1.720 1.029 -0.737", "O 2.825 -1.409 -0.128", "H -1.781 2.683 0.521", "H -1.868 2.245 2.928", "H -2.612 0.534 1.372", "H -0.100 0.286 -2.632", "H -2.535 0.653 -1.862", "H -1.996 -1.136 -3.650", "H 1.116 1.100 0.033", "H 1.270 -1.913 0.538", "H -0.241 -1.873 0.178", "H 2.509 -0.513 -0.410", "H 1.119 0.811 -1.479", "H 3.036 -1.873 -0.953", "H 0.218 -0.728 1.879"], "saddle 2": ["Si 2.342 0.830 -1.284", "Sn -1.774 -2.333 -0.964", "O 1.427 0.641 0.108", "O 0.248 -0.323 -0.354", "O -1.608 1.640 -0.168", "O 0.244 2.641 1.623", "O 0.086 -1.578 2.187", "H 1.548 1.487 -2.348", "H 3.468 1.697 -0.858", "H 2.843 -0.479 -1.761", "H -2.027 -3.047 0.670", "H -0.712 -3.685 -1.481", "H -3.252 -3.118 -1.637", "H -0.503 0.346 -0.354", "H -1.088 2.157 0.491", "H -1.636 2.197 -0.961", "H 0.778 1.927 1.207", "H 0.084 2.341 2.531", "H -0.632 -2.215 2.033", "H 0.164 -1.127 1.320"], "the products' complex": ["Si -0.268 -1.241 2.263", "Sn 1.500 2.452 -0.198", "O -0.458 -0.753 0.741", "O 1.551 0.451 -0.525", "O -1.184 -2.199 -1.320", "O 0.487 -0.503 -2.862", "O -2.207 1.144 0.128", "H 1.097 -0.940 2.799", "H -0.461 -2.717 2.428", "H -1.233 -0.591 3.206", "H 0.142 3.049 -1.052", "H 2.989 2.973 -0.847", "H 1.366 2.661 1.493", "H 0.821 -0.003 -0.008", "H -0.799 -3.083 -1.228", "H -0.909 -1.703 -0.486", "H 0.932 -0.091 -2.078", "H -1.535 0.440 0.369", "H -1.704 1.800 -0.377", "H -0.127 -1.146 -2.444"]}, "run_times": ["search by a learned potential (OrbMol-v2) plus a model of solvation, 4 runs (12 to 20 atoms): 128 to 1,364 s each on 16 vCPUs (AMD EPYC).", "convergence of saddles, with the descents to their ends, by B3LYP-D4 in C-PCM water, in PySCF, 8 runs (20 atoms): 212 to 813 s each on 8 vCPUs (AMD EPYC, Intel Xeon).", "relaxation of the lowest candidates by B3LYP-D4 in C-PCM water, in PySCF, 4 runs (20 atoms): 225 to 313 s each on 8 vCPUs (AMD EPYC).", "vibrations by B3LYP-D4 in C-PCM water, in PySCF, 7 runs (20 atoms): 234 to 384 s each on 16 vCPUs (AMD EPYC, Intel Xeon).", "def2-TZVPD single points in PySCF, in four functionals in SMD water, and in ωB97M-V also in C-PCM and a vacuum, 18 runs (3 to 20 atoms): 18 to 416 s each on 4 vCPUs (AMD EPYC, Intel Xeon).", "relaxed scan of a bond by B3LYP-D4 in C-PCM water, in PySCF (20 atoms): 147 s on 8 vCPUs (AMD EPYC).", "search by a learned potential (OrbMol-v2) plus a model of solvation, 4 runs (3 to 9 atoms): 10 to 125 s each on 4 vCPUs (AMD EPYC).", "relaxation of the lowest candidates by B3LYP-D4 in C-PCM water, in PySCF, 6 runs (3 to 12 atoms): 17 to 139 s each on 4 vCPUs (AMD EPYC).", "vibrations by B3LYP-D4 in C-PCM water, in PySCF, 6 runs (3 to 12 atoms): 7 to 170 s each on 4 vCPUs (AMD EPYC).", "search by a learned potential (OrbMol-v2) plus a model of solvation, with no result as it stopped with an error: 42 s on 16 vCPUs (Intel Xeon)."]}